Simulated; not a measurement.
{"formula": "Ba6Rh2PBr3", "space_group": "C2/m", "property": "Bader charges", "method": {"name": "r²SCAN+rVV10, with Bader's analysis of the density", "program": "our DFT code", "known_error": "In our tests on over 100 crystals, our DFT code's and VASP's mean charges of an element differed by 0.01 e in the median, and by about 0.3 e at most, in perchlorates, where our DFT code's match a calculation with all the electrons."}, "notes": ["A Bader charge is not an oxidation state: in a salt it's usually smaller, and in an alloy it also counts how the atoms share the space.", "Our own script averages the atoms' charges, and gives any maximum of the density on a bond between two like atoms of a non-metal or metalloid to those atoms.", "The remaining notes are on the crystal's structure and ground state.", "In our tests on compounds of Rh, Ir, Pd, Pt or Au with oxygen or a halogen, the gap in r²SCAN+rVV10 was typically 30 to 50% narrower than HSE06's, which may itself be too wide."], "structure": {"cell": {"a": 7.876, "b": 13.642, "c": 8.264, "beta": 108.54}, "sites": [["Ba", "4i", 0.2705, 0, 0.7909], ["Ba", "8j", 0.2398, 0.1701, 0.2092], ["Rh", "4g", 0, 0.3331, 0], ["P", "2a", 0, 0, 0], ["Br", "2d", 0, 0.5, 0.5], ["Br", "4h", 0, 0.1651, 0.5]], "relaxed_in": "r²SCAN+rVV10", "starting_structure": "a calculated one from the Alexandria database"}, "values": {"mean_charges_e": {"Ba": 1.26, "Rh": -1.59, "P": -1.82, "Br": -0.85}, "mean_basin_volumes_Å3": {"Ba": 29.4, "Rh": 38.2, "P": 40.8, "Br": 42.4}}, "ground_state": {"method": "r²SCAN+rVV10", "program": "our DFT code", "energy_above_hull_meV_per_atom": 0, "magnetic_order": "none"}, "run_times": {"this_property": ["Our DFT code, r²SCAN+rVV10 single point with Bader charges (12 atoms, 100 k-points): 48 s on 16 vCPUs (Intel Xeon)."]}}